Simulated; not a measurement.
{"film": "HfSi", "face": "HfSi(210)", "precursor": "Hf(N(CH3)2)4", "co_reactants": ["SiCl4", "H2"], "about": "A calculated cycle of thermal atomic layer deposition (ALD), in growth on one face of the film itself, so it says nothing of nucleation on another material. Its values are calculated, and use a measurement only where they say so. The precursor and the process may never have been tried, and volatility wasn't calculated. * marks an adsorbed species, (g) a gas and (s) a solid. Formulas show which atoms are joined, and no multiple bonds.", "caveat": "In rev-vdW-DF2's tests of this slab with Cl, CO and an adatom, a finer k-mesh than the energies' moved an energy of adsorption by up to 0.004 eV (0.2%), a wider cell (where the site was the same) by 0.009 eV (0.5%), and more held layers by 0.07 eV (4.1%), where the percentages are of those energies' mean size.", "series": ["Thermal ALD on HfSi(210) with SiCl4 and then H2, in which the metal's precursor changes", "Thermal ALD on HfSi(210) from Hf(N(CH3)2)4, in which the co-reactant changes", "Thermal ALD from Hf(N(CH3)2)4 and SiCl4 and then H2, in which the film or its face changes"], "conditions": "Hf(N(CH3)2)4 at 10 Pa for 2 s, then SiCl4 at 100 Pa for 10 s, then H2 at 100 Pa for 10 s, each followed by 5 s in vacuum.", "method": {"slab": "The slab was cut from the crystal at rev-vdW-DF2's lattice (a = 6.878, b = 3.778, c = 5.234 Å), and is 6.0 Å thick, with its lowest 42% of atoms held and Si outermost. In rev-vdW-DF2 it had the lowest surface energy of 39 endings of 9 low-index faces that aren't polar, each in its smallest cell, at chemical potentials midway between those of the film's equilibria with its two neighbouring solids.", "dft": "Plane-wave PAW DFT in our DFT code. Each adsorbed fragment and each step was calculated alone on a slab about 11 to 14 Å wide. Learned potentials proposed poses and paths, and rev-vdW-DF2 gave the structures and the adsorbates' harmonic vibrations. r²SCAN+rVV10, optB88-vdW and RPBE are single points on those. optB88-vdW is close kin to rev-vdW-DF2, so their agreement shows little. RPBE has no dispersion, and can leave a molecule unbound on those structures, which acts as a false barrier to its landing, so its kinetics means little for bulky precursors.", "network": "The steps were listed by rule: the loss of each ligand, the scissions of small fragments, chosen transfers of H and of ligands, and the ways to volatile products. A step outside that list may be faster. A metal complex or silane that any of our cycles doses is taken only in the pose in which it lands, even where a step makes it on the face. Some have a form that is lower by 0.2 to about 2 eV, so such a step can be far too slow. A larger ligand breaks down only by the one or two routes that a rough search with the learned potential PET-MAD found easiest, and takes H in one order. That choice matters: for one Ru precursor, adding other cycles' carbon fragments cut the growth 7 to 600 times, and the precursor's own deposition thousands of times.", "rates": "Harmonic transition-state theory, on the adsorbates' own modes less a saddle's lowest, with those under 50 cm⁻¹ raised to that, and ideal gases with their full entropy. There's no tunnelling, and equivalent paths count once. Diffusion and a molecule's landing in its adsorbed state are assumed to have no barrier. An atom joins or leaves a solid, with no barrier, as a bare adatom. On a flat face a lone one usually lies well above the solid, so the last ligand may leave more easily at a real step or island. A metal atom can also do so with one of the face's O, as at a kink, and in a further run with one halogen. Either can give etching, which may or may not be real. Where DFT's layers of a compound film's own elements, or of Al or Zn, gather into islands, atoms also pass straight between those and the solids, which can speed etching as well as growth, though a step's values are a lone adatom's. Other atoms first have to leave theirs.", "simulation": "Our own mean-field rate equations, with 15 sites a nm² and nothing fitted to measurements, ran from the clean face for up to 100 cycles. Residues can go on building up for thousands, so even a growth that isn't marked as still changing may later fall, or stop. By-products never return, one with a metal, Si or B but no C or H leaves no faster than its vapour pressure in that functional allows (where it isn't also a reactant, and the calculated solids and 100 Pa of O2 can make it up; RPBE's is often many powers of ten above the others', and can give false etching), and the face keeps its structure. In a cycle, residues stay on top and block the face, and a solid that their chemical potentials favour is only noted. The precursor was also run by itself, on the steps that all its cycles on this face share, and once more with its metal's carbides, nitrides, oxides and phosphides free to grow and one atomic layer of the film within reach. Any carbon of its own can also become graphite, with no barrier, in a third such run, and in no other. In those three its own O, and its N except on a nitride, are crowded as its other fragments are. No other solid has a surface of its own, so the model can miss the growth of an oxide that ends a real window. The cycles ended sooner only where they repeated exactly, or were very slow to integrate. Any others are marked as still changing if their deposit varied by over 5% plus 0.005 atoms a nm² in the last 30, unless they swing. A swing's mean can depend on the time steps. The metal and each calculated compound of the film's two elements can grow, with no barrier to nucleation or to mixing, though a bare metal atom reaches a compound only through its pure solid, and one atomic layer of the earlier film can react in each cycle, or in the whole of a reactant's run by itself. Many windows rest on that depth. Si or B that nothing takes up stays adsorbed, so its dose limits itself by assumption. Bare foreign adatoms that are under 1e-20 a site name no solid, unless the face also holds islands of them, or bare carbon chains.", "crowding": "A fragment's binding weakens as in DFT's layers of it, or of one with the same two or more atoms other than H, and steeply beyond the densest, which a small cell can make too sharp for a large ligand. Any other, and NH3, is raised by the layer's spreading pressure times its van der Waals footprint, and if it's volatile by at most its binding. Any attraction in DFT's layers is left out, unless single atoms gather into islands. A gas with a calculated vapour pressure counts as volatile above 1e-4 Pa, a sharp switch that can itself start or stop the growth. Only this cycle's own layers lend their curves, so another cycle on this face may crowd the same fragment differently. A molecule that may lie on top of the layer takes almost no room, so one that evaporates slowly can pile up past a layer. A metal complex's saddle is raised as its reactants are, and any other by the mean of its two sides. There are no hydrogen bonds between unlike species, so NH3 and H2O are hindered too much. In 5678 of our rev-vdW-DF2 calculations of a fragment or a saddle in a layer of another, made after this rule was chosen, the mean rise was 0.52 eV, and 0.80 eV by this rule, whose mean error was 0.50 eV (77% of the rises' mean size). 40% of those layers were of O, CO, Cl or F, and 75% on pure metals. A full layer can jam, since a step's products need their whole size in it, which can give a false lack of growth. Growth can be very sensitive to those sizes: making one residue 7% smaller cut one cycle's a hundredfold, and giving fragments that differ only in H their own sizes, in place of one, moved some onsets by over 200 K, in several functionals alike. The model also assumes that H crowds only H, that bare metal atoms crowd only each other, that a co-reactant's own O, N, halogen, Si, B, Al or Zn species crowd only each other (but for O beside a halide or oxide precursor), and that all the rest crowd each other. In DFT's layers those groups do crowd each other. The assumption stands in for a real layer's defects and for reactions on top of it, so the groups' amounts can add up to more than a real face holds. One further run has a single group. Where a layer was calculated in two cells, and its lone fragment binds more strongly in the wider one than in the narrower, that gain is left out, as is any smaller repulsion."}, "checks_against_measurements": ["This model missed our pass mark against published processes (70% of each outcome right, and temperatures within 50 K, better than guessing their median and 75% in order). So did an earlier version, whose cases guided its changes. It ran at its own doses, on flat faces, and is fitted to no case, but wasn't built blind to any. Growth counted, self-limited or not, at any temperature that the paper tried, unless one foreign solid stayed favoured. The figures are rev-vdW-DF2's. Its new cases are too few for a pass. Of 6 processes that grew the metal, it grew it in 3, but all of those are just old cases with one more dose. In 6 that grew an oxide or a nitride, it grew no metal, but nothing else either. For 7 precursors, its temperatures of decomposition were a mean 219 K from the published ones (42% of the absolute temperature; +162 K with its sign), or 120 K (23%; +40 K) if their carbon can become graphite, against 85 K for guessing their median. Many of the published ones are only upper bounds, and one is disputed. On the old cases, which are no test of the changes, it grew the metal in 19 of the 24 that did (RPBE in 4, and rev-vdW-DF2 in 2 if every adsorbate crowds every other), and wrongly in 3 of the 11 that didn't. It was off by 78 K (16%; +58 K) in 18 lowest reported temperatures of growth, against 47 K for guessing, and by 267 K (50%; +255 K) in 8 of decomposition, or 126 K (24%; +37 K) with graphite, against 86 K. Temperatures outside 50 to 650 °C count as those ends, and without graphite 9 of the 15 precursors didn't decompose below 650 °C. Most of the processes that grew the metal burn the ligands of Ru, Rh or Ir, and none confirms the model's growth from a chloride, or of a silicide or an aluminide.", "The model also missed our pass mark on published processes for Co, Cu, Ni, Pt, W and four nitrides, with no silicide or aluminide among them. They were listed beforehand, but the model was then changed after runs on closely related cycles, and a few weren't calculated. In rev-vdW-DF2 it grew the metal in 13 of 15 that did (7 if every adsorbate crowds every other, and 4 in RPBE), though two of those were only a Cu precursor's own decomposition. The count stayed at 13 until more of nitrogen's steps were added, which made it 14, but that came after these results had been seen, so the gain is no test. It grew the metal in just 2 of 12 more that had been set aside as poorer tests. It grew a conducting nitride in 2 of 10 that did, and only from 450 °C. Of 28 that gave an oxide, another nitride or nothing, it wrongly grew the conductor in 11 (4 with that crowding), and nothing in 14. With O₂ or O₃ as the only co-reactant, all 12 processes of Co, Cu, Ni and W really gave oxides, but it gave the metal in 7. It was off by a mean 122 K (23% of the absolute temperature; +89 K with its sign) in 11 lowest reported temperatures of growth, most of all on the nitrides, against 79 K for guessing their median. In 11 temperatures of decomposition, many only bounds and none on Cu or Ni, it was off by 264 K (51%; +264 K), or 135 K (26%; +84 K) with graphite, against 66 K. Those figures count as 650 °C the 2 that didn't grow below that, and the 7 that didn't decompose (1 with graphite).", "Against the tabulated enthalpies of 26 whole reactions of 12 precursors (halides, carbonyls and RuO₄), for each molecule of precursor, the mean absolute error was 1.57 eV (47% of the mean size) in rev-vdW-DF2, 1.59 (47%) in r²SCAN+rVV10, 1.94 (57%) in optB88-vdW and 1.76 (52%) in RPBE. Every one was too far uphill in every method, so the methods' spread doesn't show this error. VASP repeated three of them in all but RPBE, and was a further 0.05 to 0.36 eV uphill (2% to 13% of the error). In rev-vdW-DF2, 93 differences between them of over 0.3 eV (5.1 on average) were 15% off, and 95% had the right sign. So rev-vdW-DF2 missed our pass mark (0.5 eV and 15%). For 3 that burn two precursors' ligands, the mean absolute error was 5.53 eV (8.9% of the mean size) in rev-vdW-DF2, 4.46 (7.1%) in r²SCAN+rVV10, 5.67 (9.1%) in optB88-vdW and 4.88 (7.8%) in RPBE. So rev-vdW-DF2 missed our pass mark (the same).", "Against 15 barriers of small molecules on Ru, Rh, Ir and NiAl, derived from measurements (three are those of functionals that match molecular beams, one of them RPBE), the mean absolute error was 0.41 eV (46% of the mean size) in rev-vdW-DF2, 0.50 (55%) in r²SCAN+rVV10, 0.35 (39%) in optB88-vdW and 0.16 (18%) in RPBE. On average rev-vdW-DF2 put the 7 from the gas 0.56 eV (77%) too low, the 5 splittings on the surface 0.29 eV (31%) too low and the 3 recombinations 0.28 eV (22%) too high. In rev-vdW-DF2, 29 differences between them of over 0.2 eV (0.87 on average) were 58% off, and 86% had the right sign. So rev-vdW-DF2 missed our pass mark (0.2 eV and 25%, with differences under 50% off and 85% right in sign). RPBE met it. Trends between faces are barely tested. No measured case had a halogen, a precursor or a large ligand, or was on Mo or a silicide.", "Against 9 binding energies of H, O and small molecules on Ru, Rh and Ir, derived from measurements, the mean absolute error was 0.33 eV (29% of the mean size) in rev-vdW-DF2, 0.49 (43%) in r²SCAN+rVV10, 0.33 (29%) in optB88-vdW and 0.29 (25%) in RPBE. In rev-vdW-DF2, all of them were too strong. RPBE's error is mostly that of NH₃ and two alkanes, which it binds too weakly or not at all. In rev-vdW-DF2, 7 differences between them of over 0.2 eV (0.61 on average) were 25% off, and 100% had the right sign. So rev-vdW-DF2 missed our pass mark (0.2 eV and 25%, with differences under 50% off and 85% right in sign). Trends between faces are barely tested. No measured case had a halogen, a precursor or a large ligand, or was on Mo or a compound."], "this_network": {"fragments": 76, "steps": {"with a saddle": 113, "with no saddle on their lowest proposed path": 1, "with an estimated top": 2, "dropped, since a fragment of theirs falls apart by itself": 2, "left out for want of a value": 1}, "layers": 18, "left_out": ["SiCl* + H* → HCl* + Si*"]}, "how_steps_are_given": "Each functional's list is the reaction energy and the barrier (electronic, in eV), and log10 of the rate constant per second at 200, 300 and 400 °C. All are for the bare face, and count from reactants that lie apart, so crowding changes them. A rate is the constant times each reactant's coverage, and a landing's is for one site at its dose's pressure. The bonds and the prefactor are rev-vdW-DF2's, and the prefactor goes with the electronic barrier at 300 °C. The lists of fastest steps rank only scissions, chosen transfers and desorption, and not additions or most other reverse steps, which may be faster.", "cycle": {"simulation": "rev-vdW-DF2's at 375 °C", "outcome": "self-limited growth, off the film's composition, with solid HfN favoured", "its last cycle's balance for each Hf atom, to two figures, without traces but with side reactions, which an endless supply of gas can make huge": "1.1 Hf(N(CH3)2)4(g) + 0.66 SiCl4(g) → 0.29 Hf3Si2(s) + 0.0053 Hf5Si4(s) + 0.035 Hf2Si(s) + 0.054 HfCl4(g) + 3.2 CH3NCH2(g) + 0.32 C2H4(g) + 0.11 C2H2(g) + HCN(g) + 1.9 H2(g) + 0.17 CH4(g) + 2.4 HCl(g)", "route": "One closed route along that cycle's net flows, for one unit of Hf3Si2. Others run beside it, so its net reaction needn't be the balance. On balance this route takes up no H2.", "net": {"reaction": "3 Hf(N(CH3)2)4(g) + 2 SiCl4(g) → Hf3Si2(s) + 12 CH3NCH2(g) + 2 H2(g) + 8 HCl(g)", "electronic energy, and free energy at 200, 300 and 400 °C with each gas at 1 bar, in eV": {"rev-vdW-DF2": [22.01, 8.41, 5.99, 3.57], "r²SCAN+rVV10": [24.01, 10.41, 7.99, 5.57], "optB88-vdW": [22.97, 9.37, 6.95, 4.53], "RPBE": [18.88, 5.28, 2.86, 0.43]}, "agreement": "The functionals agree on the sign at 300 °C, where they differ by up to 5.13 eV, or 86% of its mean size."}, "doses": [{"dose": "Hf(N(CH3)2)4", "sum": "3 Hf3Si2(s) + 3 Hf(N(CH3)2)4(g) → 6 Hf2Si(s) + 12 CH3NCH2(g) + 6 H2(g)", "steps": [{"step": "Hf(N(CH3)2)4(g) → Hf(N(CH3)2)4*", "times": "3", "rev-vdW-DF2": [-2.79, 0.0, 3.6, 3.6, 3.6], "r²SCAN+rVV10": [-3.09, 0.0, 3.6, 3.6, 3.6], "optB88-vdW": [-2.88, 0.0, 3.6, 3.6, 3.6], "RPBE": [0.2, 0.2, -10.2, -9.6, -9.1]}, {"step": "Hf(N(CH3)2)4* → Hf(N(CH3)2)3* + N(CH3)2*", "times": "3", "rev-vdW-DF2": [-0.46, 8.5, 9.3, 9.9], "r²SCAN+rVV10": [-0.4, 0.48, 8.0, 8.9, 9.5], "optB88-vdW": [-0.47, 8.5, 9.3, 9.8], "RPBE": [-1.03, 0.25, 10.5, 11.0, 11.3], "bonds_at_the_saddle": "Hf–N 3.17 Å", "log10_prefactor": 13.1}, {"step": "Hf(N(CH3)2)3* → Hf(N(CH3)2)2* + N(CH3)2*", "times": "3", "rev-vdW-DF2": [0.84, 1.38, -0.5, 2.0, 3.8], "r²SCAN+rVV10": [0.99, 1.57, -2.6, 0.3, 2.4], "optB88-vdW": [0.89, 1.34, -0.1, 2.4, 4.1], "RPBE": [0.78, 1.11, 2.3, 4.4, 5.8], "bonds_at_the_saddle": "Hf–N 3.79 Å", "log10_prefactor": 14.1}, {"step": "Hf(N(CH3)2)2* → Hf(CH3NCH2)(N(CH3)2)* + H*", "times": "3", "rev-vdW-DF2": [0.06, 0.65, 7.2, 8.2, 8.9], "r²SCAN+rVV10": [0.03, 0.69, 6.7, 7.8, 8.5], "optB88-vdW": [0.06, 0.69, 6.8, 7.8, 8.6], "RPBE": [0.14, 0.75, 6.1, 7.3, 8.1], "bonds_at_the_saddle": "C–H 1.56 Å", "log10_prefactor": 13.9}, {"step": "Hf(CH3NCH2)(N(CH3)2)* → Hf(N(CH3)2)* + CH3NCH2*", "times": "3", "rev-vdW-DF2": [1.18, 1.65, -3.5, -0.4, 1.8], "r²SCAN+rVV10": [1.4, 1.91, -6.2, -2.7, -0.2], "optB88-vdW": [1.33, 1.68, -3.8, -0.6, 1.6], "RPBE": [1.46, 1.46, -3.0, -0.3, 1.7], "bonds_at_the_saddle": "Hf–N 3.72 Å", "log10_prefactor": 14.1}, {"step": "Hf(N(CH3)2)* → Hf(CH3NCH2)* + H*", "times": "3", "rev-vdW-DF2": [0.21, 0.85, 6.1, 7.5, 8.5], "r²SCAN+rVV10": [0.22, 0.9, 5.6, 7.1, 8.1], "optB88-vdW": [0.23, 0.85, 6.2, 7.6, 8.5], "RPBE": [0.03, 0.59, 8.9, 9.8, 10.5], "bonds_at_the_saddle": "C–H 1.64 Å", "log10_prefactor": 15.0}, {"step": "Hf(CH3NCH2)* → Hf* + CH3NCH2*", "times": "3", "rev-vdW-DF2": [1.04, 1.27, -1.5, 0.9, 2.5], "r²SCAN+rVV10": [1.3, 1.51, -4.0, -1.3, 0.7], "optB88-vdW": [1.11, 1.31, -2.0, 0.5, 2.2], "RPBE": [1.51, 1.75, -6.6, -3.4, -1.1], "bonds_at_the_saddle": "Hf–N 3.95 Å", "log10_prefactor": 12.0}, {"step": "N(CH3)2* → CH3NCH2* + H*", "times": "6", "rev-vdW-DF2": [0.18, 0.87, 4.3, 5.6, 6.6], "r²SCAN+rVV10": [0.19, 0.95, 3.5, 5.0, 6.0], "optB88-vdW": [0.33, 0.95, 3.4, 4.9, 6.0], "RPBE": [0.66, 1.19, 0.9, 2.8, 4.2], "bonds_at_the_saddle": "C–H 1.74 Å", "log10_prefactor": 13.3}, {"step": "CH3NCH2* → CH3NCH2(g)", "times": "12", "rev-vdW-DF2": [1.7, 1.7, 0.5, 3.5, 5.6], "r²SCAN+rVV10": [1.79, 1.79, -0.5, 2.7, 4.9], "optB88-vdW": [1.64, 1.64, 1.0, 4.0, 6.0], "RPBE": [0.64, 0.64, 11.8, 12.8, 13.1], "log10_prefactor": 18.4}, {"step": "2 H* → H2*", "times": "6", "rev-vdW-DF2": [0.09, 0.67, 6.5, 7.7, 8.6], "r²SCAN+rVV10": [0.1, 0.71, 6.1, 7.4, 8.3], "optB88-vdW": [0.05, 0.66, 6.6, 7.8, 8.6], "RPBE": [-0.03, 0.62, 7.1, 8.2, 9.0], "bonds_at_the_saddle": "H–H 1.29 Å", "log10_prefactor": 13.6}, {"step": "H2* → H2(g)", "times": "6", "rev-vdW-DF2": [0.38, 0.38, 11.0, 11.6, 11.9], "r²SCAN+rVV10": [10.4, 11.1, 11.5], "optB88-vdW": [0.37, 0.37, 11.2, 11.7, 12.1], "RPBE": [0.18, 0.18, 13.0, 13.1, 13.1], "log10_prefactor": 14.9}, {"step": "Hf* → Hf(s)", "times": "3", "reaction_energy_eV": {"rev-vdW-DF2": -1.46, "r²SCAN+rVV10": -1.71, "optB88-vdW": -1.49, "RPBE": -1.51}}, {"step": "2 Hf3Si2(s) → 3 Hf2Si(s) + Si*", "times": "3/2", "reaction_energy_eV": {"rev-vdW-DF2": 1.47, "r²SCAN+rVV10": 1.55, "optB88-vdW": 1.46, "RPBE": 1.4}}, {"step": "1/2 Hf(s) + Si* → 1/2 HfSi2(s)", "times": "6", "reaction_energy_eV": {"rev-vdW-DF2": -0.97, "r²SCAN+rVV10": -1.07, "optB88-vdW": -0.96, "RPBE": -0.96}}, {"step": "2/3 HfSi2(s) → 1/3 Hf2Si(s) + Si*", "times": "9/2", "reaction_energy_eV": {"rev-vdW-DF2": 0.53, "r²SCAN+rVV10": 0.55, "optB88-vdW": 0.52, "RPBE": 0.5}}]}, {"dose": "SiCl4", "sum": "6 Hf2Si(s) + 2 SiCl4(g) → 4 Hf3Si2(s) + 8 Cl*", "steps": [{"step": "SiCl4(g) → SiCl4*", "times": "2", "rev-vdW-DF2": [-0.64, 0.0, 4.8, 4.8, 4.7], "r²SCAN+rVV10": [-0.68, 0.0, 4.8, 4.8, 4.7], "optB88-vdW": [-0.73, 0.0, 4.8, 4.8, 4.7], "RPBE": [0.19, 0.19, -0.7, -0.1, 0.4]}, {"step": "SiCl4* → SiCl3* + Cl*", "times": "2", "rev-vdW-DF2": [-2.24, 0.23, 10.1, 10.5, 10.8], "r²SCAN+rVV10": [-2.12, 0.33, 9.1, 9.7, 10.1], "optB88-vdW": [-2.25, 0.26, 9.8, 10.3, 10.6], "RPBE": [-1.84, 0.45, 7.8, 8.6, 9.1], "bonds_at_the_saddle": "Si–Cl 2.08 Å", "log10_prefactor": 12.5}, {"step": "SiCl3* → SiCl2* + Cl*", "times": "2", "rev-vdW-DF2": [-0.35, 0.08, 12.0, 12.1, 12.2], "r²SCAN+rVV10": [-0.3, 0.12, 11.6, 11.8, 12.0], "optB88-vdW": [-0.35, 0.07, 12.1, 12.2, 12.3], "RPBE": [-0.27, 0.07, 12.1, 12.3, 12.3], "bonds_at_the_saddle": "Si–Cl 2.87 Å", "log10_prefactor": 12.8}, {"step": "SiCl2* → SiCl* + Cl*", "times": "2", "rev-vdW-DF2": [-0.29, 0.1, 11.8, 12.0, 12.1], "r²SCAN+rVV10": [-0.3, 0.17, 11.0, 11.3, 11.5], "optB88-vdW": [-0.36, 0.06, 12.1, 12.3, 12.4], "RPBE": [-0.42, 0.11, 11.7, 11.9, 12.0], "bonds_at_the_saddle": "Si–Cl 2.88 Å", "log10_prefactor": 12.8}, {"step": "SiCl* → Cl* + Si*", "times": "2", "rev-vdW-DF2": [-0.46, 0.15, 11.3, 11.6, 11.8], "r²SCAN+rVV10": [-0.58, 0.17, 11.1, 11.4, 11.6], "optB88-vdW": [0.18, 11.0, 11.3, 11.5], "RPBE": [-0.55, 0.18, 10.9, 11.3, 11.5], "bonds_at_the_saddle": "Si–Cl 2.59 Å", "log10_prefactor": 12.9}, {"step": "3 Hf2Si(s) + Si* → 2 Hf3Si2(s)", "times": "2", "reaction_energy_eV": {"rev-vdW-DF2": -1.47, "r²SCAN+rVV10": -1.55, "optB88-vdW": -1.46, "RPBE": -1.4}}]}, {"dose": "H2", "sum": "4 H2(g) + 8 Cl* → 8 HCl(g)", "steps": [{"step": "H2(g) → H2*", "times": "4", "rev-vdW-DF2": [-0.38, 0.0, 5.8, 5.7, 5.7], "r²SCAN+rVV10": [0.0, 5.8, 5.7, 5.7], "optB88-vdW": [-0.37, 0.0, 5.8, 5.7, 5.7], "RPBE": [-0.18, 0.0, 5.5, 5.4, 5.4]}, {"step": "H2* → 2 H*", "times": "4", "rev-vdW-DF2": [-0.09, 0.58, 7.4, 8.3, 8.9], "r²SCAN+rVV10": [-0.1, 0.61, 7.2, 8.1, 8.7], "optB88-vdW": [-0.05, 0.62, 7.1, 8.0, 8.7], "RPBE": [0.03, 0.65, 6.7, 7.7, 8.4], "bonds_at_the_saddle": "H–H 1.29 Å", "log10_prefactor": 13.4}, {"step": "Cl* + H* → HCl(g)", "times": "8", "note": "No minimum was found for HCl*, whose pieces stand for it.", "rev-vdW-DF2": [1.99, 1.99, -5.9, -2.2, 0.3], "r²SCAN+rVV10": [2.1, 2.1, -7.0, -3.1, -0.4], "optB88-vdW": [2.07, 2.07, -6.7, -2.9, -0.2], "RPBE": [1.53, 1.53, -0.9, 1.9, 3.8], "log10_prefactor": 15.3}]}]}, "competing_reactions": {"fastest_steps_of_each_reactant_and_ligand": {"Hf(N(CH3)2)4*": [{"step": "Hf(N(CH3)2)4* → Hf(N(CH3)2)3* + N(CH3)2*", "values": "as above"}, {"step": "Hf(N(CH3)2)4* → Hf(CH3NCH2)(N(CH3)2)3* + H*", "rev-vdW-DF2": [-0.2, 0.86, 5.5, 6.8, 7.8], "r²SCAN+rVV10": [-0.17, 0.94, 4.6, 6.1, 7.1], "optB88-vdW": [-0.14, 0.92, 4.9, 6.3, 7.3], "RPBE": [-0.02, 0.94, 4.7, 6.1, 7.2], "bonds_at_the_saddle": "C–H 1.65 Å", "log10_prefactor": 14.4}, {"step": "Hf(N(CH3)2)4* + H* → Hf(N(CH3)2)3* + HN(CH3)2*", "note": "Its top is the highest of several saddles.", "rev-vdW-DF2": [-0.87, 1.03, 2.1, 4.0, 5.4], "r²SCAN+rVV10": [-0.91, 1.09, 1.5, 3.6, 5.0], "optB88-vdW": [-0.85, 1.07, 1.7, 3.7, 5.1], "RPBE": [-1.49, 0.96, 2.8, 4.6, 5.9], "bonds_at_the_saddle": "Hf–N 2.37 Å, N–H 1.42 Å", "log10_prefactor": 13.1}, {"step": "Hf(N(CH3)2)4* → Hf(N(CH3)2)4(g)", "rev-vdW-DF2": [2.79, 2.79, -5.1, -0.1, 3.4], "r²SCAN+rVV10": [3.09, 3.09, -8.2, -2.7, 1.2], "optB88-vdW": [2.88, 2.88, -6.0, -0.8, 2.8], "RPBE": [-0.2, 0.0, 13.0, 13.1, 13.1], "log10_prefactor": 24.5}], "SiCl4*": [{"step": "SiCl4* → SiCl4(g)", "rev-vdW-DF2": [0.64, 0.64, 9.6, 10.6, 11.3], "r²SCAN+rVV10": [0.68, 0.68, 9.2, 10.3, 11.0], "optB88-vdW": [0.73, 0.73, 8.7, 9.8, 10.6], "RPBE": [-0.19, 0.0, 13.0, 13.1, 13.1], "log10_prefactor": 16.2}, {"step": "SiCl4* → SiCl3* + Cl*", "values": "as above"}], "H2*": [{"step": "H2* → H2(g)", "values": "as above"}, {"step": "H2* → 2 H*", "values": "as above"}], "N(CH3)2*": [{"step": "N(CH3)2* → CH3NCH2* + H*", "values": "as above"}]}, "the_precursor_alone": {"about": "One dose and purge of the precursor on the clean face at 400 °C, in rev-vdW-DF2's simulation.", "gases_given_off_less_taken_up_per_nm2": {"H2(g)": 16, "CH3NCH2(g)": 8.3, "Hf(N(CH3)2)4(g)": -3.2, "HCN(g)": 2.5, "HN(CH3)2(g)": 0.074, "C2H2(g)": 0.025}, "left_on_each_nm2": {"C2*": 3.3, "N*": 2.1}, "one_of_its_routes": "2 HfSi(s) + Hf(N(CH3)2)4(g) → Hf3Si2(s) + 4 CH3NCH2(g) + 2 H2(g)", "steps": [{"step": "Hf(N(CH3)2)4(g) → Hf(N(CH3)2)4*", "values": "as above"}, {"step": "Hf(N(CH3)2)4* → Hf(N(CH3)2)3* + N(CH3)2*", "values": "as above"}, {"step": "Hf(N(CH3)2)3* → Hf(N(CH3)2)2* + N(CH3)2*", "values": "as above"}, {"step": "Hf(N(CH3)2)2* → Hf(CH3NCH2)(N(CH3)2)* + H*", "values": "as above"}, {"step": "Hf(CH3NCH2)(N(CH3)2)* → Hf(N(CH3)2)* + CH3NCH2*", "values": "as above"}, {"step": "Hf(N(CH3)2)* → Hf(CH3NCH2)* + H*", "values": "as above"}, {"step": "Hf(CH3NCH2)* → Hf* + CH3NCH2*", "values": "as above"}, {"step": "N(CH3)2* → CH3NCH2* + H*", "times": "2", "values": "as above"}, {"step": "CH3NCH2* → CH3NCH2(g)", "times": "4", "values": "as above"}, {"step": "2 H* → H2*", "times": "2", "values": "as above"}, {"step": "H2* → H2(g)", "times": "2", "values": "as above"}, {"step": "Hf* → Hf(s)", "values": "as above"}, {"step": "3 HfSi(s) → Hf3Si2(s) + Si*", "times": "2/3", "reaction_energy_eV": {"rev-vdW-DF2": 1.0, "r²SCAN+rVV10": 1.15, "optB88-vdW": 0.97, "RPBE": 1.0}}, {"step": "1/2 Hf(s) + Si* → 1/2 HfSi2(s)", "times": "2", "values": "as above"}, {"step": "3/4 HfSi2(s) → 1/4 Hf3Si2(s) + Si*", "times": "4/3", "reaction_energy_eV": {"rev-vdW-DF2": 0.41, "r²SCAN+rVV10": 0.43, "optB88-vdW": 0.4, "RPBE": 0.39}}]}, "by_thermodynamics": {"about": "Each reactant's most favourable overall reaction by itself or with the film, whatever its rate, among the calculated solids and this network's gases, by rev-vdW-DF2's free energy at 300 °C.", "Hf(N(CH3)2)4": {"reaction": "22 HfSi(s) + Hf(N(CH3)2)4(g) → 11 HfSi2(s) + 8 HfC(s) + 4 HfN(s) + 12 H2(g)", "electronic energy, and free energy at 200, 300 and 400 °C with each gas at 1 bar, in eV": {"rev-vdW-DF2": [-8.68, -17.32, -18.51, -19.75], "r²SCAN+rVV10": [-7.65, -16.3, -17.49, -18.73], "optB88-vdW": [-9.53, -18.18, -19.36, -20.61], "RPBE": [-3.01, -11.66, -12.85, -14.09]}, "agreement": "The functionals agree on the sign at 300 °C, where they differ by up to 6.51 eV, or 38% of its mean size."}, "SiCl4": {"reaction": "3 HfSi(s) + SiCl4(g) → 2 HfSi2(s) + HfCl4(g)", "electronic energy, and free energy at 200, 300 and 400 °C with each gas at 1 bar, in eV": {"rev-vdW-DF2": [-1.18, -1.35, -1.38, -1.42], "r²SCAN+rVV10": [-0.95, -1.13, -1.16, -1.19], "optB88-vdW": [-1.26, -1.44, -1.47, -1.5], "RPBE": [-1.27, -1.44, -1.47, -1.51]}, "agreement": "The functionals agree on the sign at 300 °C, where they differ by up to 0.31 eV, or 23% of its mean size."}, "H2": "none"}, "decomposition_in_the_gas": {"method": "Single points in Gaussian bases in our DFT code, on PBE0-D3(BJ) structures, for the single steps that a search with the learned potential OrbMol-v2 found likeliest. Saddles have transition-state theory's rates, and bonds that break without one a ceiling, from rejoining at every collision. The rates are for 10 Pa of the vapour in 100 Pa of N2, and are forward ones alone, so less is lost where the products rejoin. Surfaces, chains and routes of several steps aren't counted, and can be far faster. Against 5 measured rates of silanes' and aluminium alkyls' eliminations at high pressure, the rates were off by a mean factor of 18.1 in ωB97M-V, 19.8 in PBE0-D3(BJ) and 86.0 in r²SCAN-D4. As free-energy barriers, in ωB97M-V, 8 differences between them of over 0.2 eV (0.68 on average) were 29% off, and 100% had the right sign. So ωB97M-V missed our pass mark (tenfold, with differences under 50% off and 85% right in sign). No transition metal's rate was checked, nor the slowing at low pressure. These rates aren't in the simulation.", "Hf(N(CH3)2)4": {"fastest_at_400_°C": "Hf(N(CH3)2)4 → HfH(N(CH3)2)3 + CH3NCH2", "log10 of the calculated channels' forward rate per second at 200, 300 and 400 °C": {"ωB97M-V": [-6.4, -2.9, -0.3], "PBE0-D3(BJ)": [-7.8, -3.7, -0.5], "r²SCAN-D4": [-6.8, -3.3, -0.6], "ωB97M(2)": [-6.7, -3.2, -0.6]}}, "SiCl4": {"fastest_at_400_°C": "SiCl4 → SiCl3 + Cl", "log10 of a ceiling on the calculated channels' forward rate per second at 200, 300 and 400 °C": {"ωB97M-V": [-33.7, -25.2, -19.3], "PBE0-D3(BJ)": [-31.8, -23.6, -18.0], "r²SCAN-D4": [-31.6, -23.5, -17.9], "ωB97M(2)": [-33.3, -24.9, -19.1], "CCSD(T)": [-32.7, -24.4, -18.6]}}, "H2": {"fastest_at_400_°C": "H2 → 2 H", "log10 of a ceiling on the calculated channels' forward rate per second at 200, 300 and 400 °C": {"ωB97M-V": [-39.8, -31.6, -25.8], "PBE0-D3(BJ)": [-38.0, -30.1, -24.5], "r²SCAN-D4": [-39.4, -31.3, -25.6], "ωB97M(2)": [-39.8, -31.6, -25.8], "CCSD(T)": [-40.2, -31.9, -26.1]}}}}, "simulated_growth": {"about": "Simulated every 25 °C. Growth is the metal's atoms a nm² in the last cycle, and counts from 0.15. It's unlimited, as in chemical vapour deposition, if it's over 30 or if a dose of the precursor by itself still deposits over a quarter as much after 200 to 1,900 s of it, on the shared steps, which lack any traps or routes that this cycle's add. That deposit may then still be changing, by tenfold or more. What one reactant deposits otherwise is named at about that share, and etching is a net loss of the metal. Such rates assume an endless supply of gas. Self-limited growth needn't be saturated, since the cycle may clear the residues that stop a reactant by itself. A window is where growth is self-limited, the metal's share of the deposit is within 9 at.% of the film's, the precursor doesn't go on depositing with its residues, and no foreign solid is named. One is named only if it's favoured at the end of every dose (in unlimited growth, of the precursor's), among the elements and the incomplete set of compounds, nearly all binary, that were calculated. The face also has to hold over one atom a nm² of each of its foreign elements, even if only in whole ligands, so a solid may be favoured within a window too. Of several, the one that gains most for each of its atoms is named, though another may be more stable. All four functionals put every checked deposition from a halide, a carbonyl or RuO4 too far uphill, by about half of its enthalpy's mean size, so a lack of growth, or etching, may be false even where they agree.", "doubt": "At 550 to 600 °C in rev-vdW-DF2; 625 to 650 °C in r²SCAN+rVV10 the deposit's ratio of Si to Hf is over an eighth off 1, so some or all of it is another silicide or the metal, though it counts as HfSi. Any metal from the precursor by itself grows at this compound face's rates, though it would soon cover the face, so such growth may be false. The precursor's carbon has no sink in the model's main runs, so any that stays shuts the face, and limits the growth by assumption. A lack of deposition by the precursor alone, or a window's upper end, is therefore no sign that it's stable. In the other limit, if its carbon can also become graphite with no barrier, which may be too easy, the precursor alone first goes on depositing at 250 °C in rev-vdW-DF2. Only bare C atoms and chains become graphite, so any other fragments can jam the face, and delay that by over 100 K. Growth counts as self-limited at 475 to 600 °C in optB88-vdW, though it's unlimited at a lower temperature. Only thresholds tell the two apart, so it may still rise in step with the dose. Near or below the simulated amounts of N*, DFT's layers rebuild the face or react, so their saturation is unsure, and a real face may go on reacting.", "rev-vdW-DF2": {"outcomes": {"50 to 200 °C": "no growth of HfSi, with solid C favoured", "225 °C": "no growth of HfSi, with solid HfC favoured", "250 to 275 °C": "no growth of HfSi, with solid HfN favoured; the precursor by itself deposits more if its residues can form HfC", "300 to 325 °C": "no growth of HfSi, with solid Si3N4 favoured", "350 °C": "self-limited growth, with solid HfN favoured; the precursor by itself deposits more if its residues can form HfC", "375 to 425 °C": "self-limited growth, off the film's composition, with solid HfN favoured", "450 °C": "self-limited growth, with solid HfN favoured; a dose converts or removes nearly all of the main solid within reach, so the amounts may depend on that assumed depth", "475 to 500 °C": "self-limited growth, with solid HfN favoured", "525 °C": "self-limited growth, with solid HfN favoured; a dose converts or removes nearly all of the main solid within reach, so the amounts may depend on that assumed depth", "550 to 625 °C": "self-limited growth; a dose converts or removes nearly all of the main solid within reach, so the amounts may depend on that assumed depth", "650 °C": "etching; a dose converts or removes nearly all of the main solid within reach, so the amounts may depend on that assumed depth"}, "°C": [100, 150, 200, 250, 300, 350, 400], "Hf in a cycle": [0, 0, 0.013, 0.0065, 0, 0.28, 1.1], "Si in a cycle": [0, 0, 0.031, 0.041, 0.051, 0.32, 0.73], "Hf from the precursor alone, with no sink for its carbon": [0, 0, 0, 0.14, 0.027, 0.02, 0.011], "the same if its residues can form solids": [0, 0, 0, 0.2, 0.12, 0.23, 0.027], "Hf from the precursor alone, if its residues can form solids, and its carbon graphite, with no barrier": [0, 0, 0, 0.21, 3.3, 24, 200], "still_changing_in_the_last_cycle": "225 to 350 °C", "earlier_cycles_that_did_grow_where_the_last_doesn't,_if_ten_or_more": {"250 °C": 31, "275 °C": 18, "300 °C": 20, "325 °C": 35}, "C left in broken ligands by its first dose": [1.4, 1.1, 3.7, 4.4, 6.0, 6.6, 6.6], "at_325_°C_where_the_cycles_give_no_growth": {"left_on_each_nm2": {"N*": 16, "Si*": 11, "Cl*": 0.9}, "most_limiting_step": "Hf(CH3NCH2)(N(CH3)2)* → Hf(N(CH3)2)* + CH3NCH2*, in the dose and purge of Hf(N(CH3)2)4. Its barrier on the bare face is 1.65 eV. Made ten times faster both ways, it raises the growth a few cycles later from 0.012 to 0.043, the most of 27 tried that pile up no residue. Over the last 20 of 200 more cycles the mean growth is 0.12 with that haste, and 0.012 without."}}, "r²SCAN+rVV10": {"outcomes": {"50 to 175 °C": "no growth of HfSi, with solid C favoured", "200 °C": "no growth of HfSi, with solid HfC favoured", "225 °C": "no growth of HfSi, with solid Si3N4 favoured", "250 to 300 °C": "no growth of HfSi, with solid HfC favoured", "325 °C": "no growth of HfSi, with solid HfN favoured", "350 to 425 °C": "no growth of HfSi, with solid Si3N4 favoured", "450 to 575 °C": "self-limited growth, with solid HfN favoured", "600 °C": "self-limited growth, with solid HfN favoured; a dose converts or removes nearly all of the main solid within reach, so the amounts may depend on that assumed depth", "625 to 650 °C": "self-limited growth; a dose converts or removes nearly all of the main solid within reach, so the amounts may depend on that assumed depth"}, "°C": [100, 150, 200, 250, 300, 350, 400], "Hf in a cycle": [0, 0, 0, 0, 0.06, 0, 0.012], "Si in a cycle": [0, 0, 0, 0, 0.04, 0, 0.37], "Hf from the precursor alone, with no sink for its carbon": [0, 0, 0, 0, 0.03, 0.022, 0.021], "the same if its residues can form solids": [0, 0, 0, 0, 0.03, 0.1, 0.044], "Hf from the precursor alone, if its residues can form solids, and its carbon graphite, with no barrier": [0, 0, 0, 0, 0.031, 0.53, 4.4], "still_changing_in_the_last_cycle": "300 to 350 and 400 to 425 °C", "earlier_cycles_that_did_grow_where_the_last_doesn't,_if_ten_or_more": {"325 °C": 34, "350 °C": 21, "375 °C": 18, "400 °C": 25}, "C left in broken ligands by its first dose": [0.93, 0.89, 0.3, 2.3, 4.3, 4.9, 6.3], "at_400_°C_where_the_cycles_give_no_growth": {"left_on_each_nm2": {"N*": 16, "Si*": 15}, "most_limiting_step": "NH2* + H* → NH3*, in the dose and purge of H2. Its barrier on the bare face is 0.97 eV. Made ten times faster both ways, it raises the growth a few cycles later from 0.012 to 0.046, the most of 32 tried that pile up no residue. Over the last 20 of 200 more cycles the mean growth is 0.077 with that haste, and 0.012 without."}}, "optB88-vdW": {"outcomes": {"50 to 175 °C": "no growth of HfSi, with solid C favoured", "200 to 225 °C": "no growth of HfSi, with solid HfC favoured", "250 °C": "no growth of HfSi, with solid HfN favoured", "275 to 350 °C": "no growth of HfSi, with solid HfN favoured; the precursor by itself deposits more if its residues can form HfC", "375 to 400 °C": "unlimited growth, off the film's composition, with solid HfN favoured; the precursor by itself deposits more if its residues can form HfC", "425 to 450 °C": "unlimited growth, off the film's composition, with solid HfC favoured; the precursor by itself deposits more if its residues can form HfC", "475 °C": "self-limited growth, with solid HfN favoured; the precursor by itself deposits more if its residues can form HfC", "500 °C": "self-limited growth, with solid HfN favoured; a dose converts or removes nearly all of the main solid within reach, so the amounts may depend on that assumed depth; the precursor by itself deposits more if its residues can form HfC", "525 °C": "self-limited growth, with solid HfN favoured; the precursor by itself deposits more if its residues can form HfC", "550 to 600 °C": "self-limited growth; a dose converts or removes nearly all of the main solid within reach, so the amounts may depend on that assumed depth; the precursor by itself deposits more if its residues can form HfC", "625 to 650 °C": "unlimited growth, with solid HfC favoured; a dose converts or removes nearly all of the main solid within reach, so the amounts may depend on that assumed depth; the precursor by itself deposits more if its residues can form HfC"}, "°C": [100, 150, 200, 250, 300, 350, 400], "Hf in a cycle": [0, 0, 0.0061, 0.015, 0, 0.04, 0.77], "Si in a cycle": [0, 0, 0.01, 0.053, 0.035, 0.042, 0.43], "Hf from the precursor alone, with no sink for its carbon": [0, 0, 0, 0.069, 0.2, 0.25, 0.29], "the same if its residues can form solids": [0, 0, 0, 0.082, 0.98, 0.87, 3.2], "Hf from the precursor alone, if its residues can form solids, and its carbon graphite, with no barrier": [0, 0, 0, 0.077, 0.79, 12, 100], "still_changing_in_the_last_cycle": "225 to 375 °C", "earlier_cycles_that_did_grow_where_the_last_doesn't,_if_ten_or_more": {"250 °C": 28, "275 °C": 15, "300 °C": 16, "325 °C": 22, "350 °C": 46}, "C left in broken ligands by its first dose": [0.33, 0.28, 3.1, 4.3, 5.6, 6.5, 6.6], "at_350_°C_where_the_cycles_give_no_growth": {"left_on_each_nm2": {"N*": 16, "Cl*": 3.2, "Si*": 2.0}, "most_limiting_step": "Hf(CH3NCH2)(N(CH3)2)* → Hf(N(CH3)2)* + CH3NCH2*, in the dose and purge of Hf(N(CH3)2)4. Its barrier on the bare face is 1.68 eV. Made ten times faster both ways, it raises the growth a few cycles later from 0.037 to 0.15, the most of 28 tried that pile up no residue. Over the last 20 of 200 more cycles the mean growth is 0.28 with that haste, and 0.031 without."}}, "RPBE": {"outcomes": {"50 to 650 °C": "no growth of HfSi"}, "°C": [100, 150, 200, 250, 300, 350, 400], "Hf in a cycle": [0, 0, 0, 0, 0, 0, 0], "Si in a cycle": [0, 0, 0, 0, 0, 0, 0], "Hf from the precursor alone, with no sink for its carbon": [0, 0, 0, 0, 0, 0, 0], "Hf from the precursor alone, if its residues can form solids, and its carbon graphite, with no barrier": [0, 0, 0, 0, 0, 0, 0], "C left in broken ligands by its first dose": [0, 0, 0, 0, 0, 0, 0], "at_400_°C_where_the_cycles_give_no_growth": {"left_on_each_nm2": {"Si*": 2.4}}}, "rev-vdW-DF2, if every adsorbate crowds every other": {"50 °C": "no growth of HfSi, with solid HfC favoured", "75 °C": "no growth of HfSi, with solid C favoured", "100 °C": "no growth of HfSi, with solid HfC favoured", "125 to 175 °C": "no growth of HfSi, with solid C favoured", "200 to 225 °C": "no growth of HfSi, with solid HfC favoured", "250 °C": "unlimited growth, off the film's composition, with solid HfC favoured", "275 °C": "unlimited growth, off the film's composition, with solid HfN favoured; the precursor by itself deposits more if its residues can form Hf3N4", "300 °C": "no growth of HfSi, with solid HfN favoured; the precursor by itself deposits more if its residues can form Hf3N4", "325 °C": "unlimited growth, off the film's composition, with solid HfN favoured; the precursor by itself deposits more if its residues can form Hf3N4", "350 to 500 °C": "unlimited growth, off the film's composition, with solid HfC favoured; the precursor by itself deposits more if its residues can form HfC", "525 to 550 °C": "unlimited growth, off the film's composition, with solid HfC favoured", "575 to 625 °C": "unlimited growth, with solid HfC favoured", "650 °C": "unlimited growth, with solid HfC favoured; the precursor by itself deposits more if its residues can form HfC"}, "rev-vdW-DF2, if a metal atom can join or leave the film with one halogen, as at a kink": {"50 to 200 °C": "no growth of HfSi, with solid C favoured", "225 °C": "no growth of HfSi, with solid HfC favoured", "250 °C": "no growth of HfSi, with solid HfN favoured; the precursor by itself deposits more if its residues can form HfC", "275 °C": "no growth of HfSi, with solid Si3N4 favoured; the precursor by itself deposits more if its residues can form HfC", "300 to 325 °C": "no growth of HfSi, with solid Si3N4 favoured", "350 °C": "self-limited growth, with solid HfN favoured; the precursor by itself deposits more if its residues can form HfC", "375 to 450 °C": "self-limited growth, with solid HfN favoured", "475 °C": "self-limited growth, with solid HfN favoured; a dose converts or removes nearly all of the main solid within reach, so the amounts may depend on that assumed depth", "500 to 525 °C": "etching, with solid HfN favoured; a dose converts or removes nearly all of the main solid within reach, so the amounts may depend on that assumed depth", "550 to 650 °C": "etching; a dose converts or removes nearly all of the main solid within reach, so the amounts may depend on that assumed depth"}}, "one_simulated_cycle": {"about": "Cycle 100 of rev-vdW-DF2's simulation at 375 °C, on each nm². Only the largest amounts are given.", "doses": [{"dose": "Hf(N(CH3)2)4", "gases_given_off_less_taken_up": {"H2(g)": 3.2, "CH3NCH2(g)": 2.4, "Hf(N(CH3)2)4(g)": -0.79, "HCN(g)": 0.63}, "left_after_its_purge": {"N*": 14, "Cl*": 3.1}, "change_in_solids": {"Hf2Si(s)": 1.5, "Hf3Si2(s)": -0.76}}, {"dose": "SiCl4", "gases_given_off_less_taken_up": {"SiCl4(g)": -0.49, "HfCl4(g)": 0.029}, "left_after_its_purge": {"N*": 14, "Cl*": 5.0}, "change_in_solids": {"Hf2Si(s)": -1.5, "Hf3Si2(s)": 0.97}}, {"dose": "H2", "gases_given_off_less_taken_up": {"HCl(g)": 1.8, "H2(g)": -1.8, "C2H4(g)": 0.24, "HCN(g)": 0.13, "CH4(g)": 0.13, "C2H2(g)": 0.078, "HfCl4(g)": 0.0061}, "left_after_its_purge": {"N*": 14, "Cl*": 3.1}, "change_in_solids": {"Hf2Si(s)": -0.023}}]}, "simulated_window_up_to_400_°C": {"rev-vdW-DF2": "none", "r²SCAN+rVV10": "none", "optB88-vdW": "none", "RPBE": "none", "agreement": "No functional has one.", "rev-vdW-DF2, if every adsorbate crowds every other": "none", "rev-vdW-DF2, if the steps whose tops weren't found have no barrier": "none", "rev-vdW-DF2, if a metal atom can join or leave the film with one halogen, as at a kink": "none", "self-limited growth, without the window's other conditions": {"rev-vdW-DF2": "350 to 400 °C", "r²SCAN+rVV10": "none", "optB88-vdW": "none", "RPBE": "none"}}}